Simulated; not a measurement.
{"formula": "Mg2Ag9Al4", "space_group": "P-3m1", "property": "plasma frequency and Fermi velocity", "method": {"name": "r²SCAN", "program": "The DFT code and BoltzTraP2 26.3.1", "known_error": "In our tests on 28 metals, its plasma frequencies missed the measured ones by 13% in the median and were mostly too high, most of all in the magnets Fe and FeSn, at 1.7 and 2.6 times the measured."}, "notes": ["BoltzTraP2 interpolated the bands from 1818 irreducible k-points. The sums over the Fermi surface are at 300 K, without spin–orbit coupling. The plasma frequency is Drude's, unscreened. All electrons are taken to have one mean free path λ, which isn't calculated. Correlations that make electrons heavier are left out."], "values": {"plasma_frequency_eV": 7.3, "rms_fermi_velocity_1e5_m_per_s": 12.0, "resistivity_times_mean_free_path_1e-16_ohm_m2": 11.4, "lowest_plasma_frequency_eV": 6.93, "highest_plasma_frequency_eV": 7.48, "resistivity_times_mean_free_path_along_best_axis_1e-16_ohm_m2": 10.9, "resistivity_times_mean_free_path_along_worst_axis_1e-16_ohm_m2": 12.5}, "structure": {"cell": {"a": 4.566, "c": 14.15}, "sites": [["Mg", "2d", "1/3", "2/3", 0.2637], ["Ag", "1a", 0, 0, 0], ["Ag", "2c", 0, 0, 0.1931], ["Ag", "2c", 0, 0, 0.3909], ["Ag", "2d", "1/3", "2/3", 0.0688], ["Ag", "2d", "1/3", "2/3", 0.4618], ["Al", "2d", "1/3", "2/3", 0.6513], ["Al", "2d", "1/3", "2/3", 0.8654]], "relaxed_in": "r²SCAN", "starting_structure": "a calculated one from the Alexandria database"}, "ground_state": {"method": "r²SCAN", "program": "dft", "energy_above_hull_meV_per_atom": 66, "magnetic_order": "none"}, "notes_on_the_results": {"notes": ["The plasma frequency is 7.48 eV in the ab plane and 6.93 along c, with a root mean square of 7.30. On their own k-mesh, these sums have 0.24 states per eV and atom at the Fermi level.", "The resistivity times λ is 10.9 × 10⁻¹⁶ Ω m² in the ab plane and 12.5 along c, with a harmonic mean of 11.4."]}, "run_times": {"this_property": ["r²SCAN single point with band energies, 11 runs (15 atoms, 225 k-points): from 12 s (bands at 50 k-points) to 79 s (bands at 680 k-points) on 16 vCPUs (Intel Xeon), summing to 7.2 min.", "BoltzTraP2, band interpolation and Boltzmann transport, 5 runs (15 atoms, 9 bands): from 15 s (275 irreducible k-points) to 32 s (1,818 irreducible k-points) on 4 vCPUs (AMD EPYC), summing to 1.7 min.", "Together these used 2.0 vCPU-hours."]}}